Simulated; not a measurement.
{"formula": "GaGeTe", "space_group": "R-3m", "property": "large polarons", "method": {"name": "r²SCAN+rVV10, by Fröhlich's model and Feynman's solution of it, from the band masses, the Born charges and the vibrations at Γ, with the response to a field in r²SCAN", "program": "dft", "known_error": "In our tests on six simple semiconductors and halides, the electrons' coupling lay within 20% of the value that follows from measurements in five (listed by Devreese, arXiv:cond-mat/0004497) and was half of it in CuCl (whose measured phonon we took from memory), and holes, edges of d or f bands and compounds of Pb, Bi or Po weren't tested."}, "notes": ["Spin–orbit coupling is left out. Where the edge is made of the p, d or f levels of Te, it can change a mass severalfold, and the other values change with the mass.", "Masses are in electron masses, at the polar phonons' energy from each band edge, and α is the Fröhlich coupling. The model leaves out short-range forces, which can trap a carrier whatever its α.", "Here k is in the reciprocal vectors of the cell that is given.", "The remaining notes are on the crystal's structure and ground state.", "Without spin–orbit coupling, a narrow gap in r²SCAN+rVV10 of a compound of Sb, Te, Hg or Tl can be too wide as well as too narrow."], "caution": "Some of these results are doubtful; see the notes after them.", "values": {"electron_frohlich_coupling": null, "electron_polaron_binding_meV": null, "electron_polaron_mass_m_e": null, "hole_frohlich_coupling": 0.143, "hole_polaron_binding_meV": 3.4, "hole_polaron_mass_m_e": 0.19, "mean_longitudinal_polar_phonon_meV": 24}, "structure": {"cell": {"a": 4.05, "c": 35.077}, "sites": [["Ga", "6c", 0, 0, 0.2472], ["Ge", "6c", 0, 0, 0.178], ["Te", "6c", 0, 0, 0.3835]], "relaxed_in": "r²SCAN+rVV10", "starting_structure": "a calculated one from the Materials Project"}, "ground_state": {"method": "r²SCAN+rVV10", "program": "dft", "energy_above_hull_meV_per_atom": 0, "magnetic_order": "none"}, "notes_on_the_results": {"notes": ["ε∞ is 10.43 and ε₀ is 11.8, and 1/ε∞ − 1/ε₀, as a mean over directions, is 0.0108. The longitudinal polar modes that screen most lie at about 24 meV.", "Electrons, at the zone-boundary point k = (0, 0, 1.5): the conductivity mass is 0.078, and α uses ⟨√m⟩² = 0.083. Summed over the polar modes, α is 0.07, and with a mean phonon of 24 meV the length √(ħ/2mω) is 43.6 Å. The polaron is bound by 1.7 meV, and its mass is 0.079. With the band's anisotropy, the coupling is taken to add to the polaron's mass as α = 0.08 would in a round band. By direction and band, the masses run from about 0.061 to 0.19 or more, so one mass stands for them only roughly. None of these numbers for the electrons counts as a value, since in r²SCAN+rVV10 another valley, or a flat stretch of the band, lies within 0.05 eV of their edge, and the model leaves that out.", "Holes, at the zone-boundary point k = (0, 0, 1.5): the conductivity mass is 0.18, and α uses ⟨√m⟩² = 0.27. Summed over the polar modes, α is 0.14, and with a mean phonon of 24 meV the length √(ħ/2mω) is 24.4 Å. The polaron is bound by 3.4 meV, and its mass is 0.19. With the band's anisotropy, the coupling is taken to add to the polaron's mass as α = 0.20 would in a round band. By direction and band, the masses run from about 0.068 to 0.72 or more, so one mass stands for them only roughly.", "With so narrow a calculated gap, ε∞ and a light band's mass can be far off, and the polarons' values with them."]}, "run_times": {"this_property": ["r²SCAN+rVV10 finite-difference Γ-point phonons with their ground state (6 atoms, 338 k-points): 72 s on 16 vCPUs (AMD EPYC).", "r²SCAN DFPT permittivity and Born charges with their ground state (6 atoms, 338 k-points, 3,600-point k-mesh for the field's response in a reduced basis): 12 min on 32 vCPUs (AMD EPYC).", "r²SCAN+rVV10 single point with band energies, 3 runs (6 atoms, 169 k-points): from 12 s (bands at 11 k-points) to 19 s (bands at 56 k-points) on 4 vCPUs (Intel Xeon), summing to 45 s.", "Together these used 6.9 vCPU-hours."]}}